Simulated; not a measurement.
{"series": "Ions by the loss of OH from GeF(OH)ₙ, in the gas", "what_changes": "the number of OH ligands, n", "about": "These values are gathered from the members' own records, and the series may have further members that aren't given here. A pair of members is compared in the methods that have both. The methods disagree on it if two put it in opposite orders, each by more than any stated margin, and it's otherwise too close to tell if one is within that margin. Signs are counted likewise. A percentage is null where the mean size is within the margin. Agreement between methods doesn't show that they're right.", "quantities": [{"quantity": "the threshold at 0 K of dissociative attachment, with the electron on what is lost, in eV", "methods_and_checks": ["A threshold is the least energy that an electron has to bring for the parts at rest, with no barrier or resonance calculated, and a negative one means that the step gives out energy. Single points in PySCF, in a triple-zeta basis with diffuse functions (quadruple zeta for CCSD(T)), on ωB97X-D3(BJ) structures, with a shared spin–orbit shift and, unless the value is vertical, zero-point energy. A member may never have been made. Each ion has the lowest form that any start reached. Other isomers weren't searched for, and may lie lower. Thresholds of attachment aren't checked against measurements."], "members": [{"member": "e⁻ + GeF(OH) → GeF + OH⁻", "ωB97M-V": 2.9, "PBE0-D3(BJ)": 2.92, "r²SCAN-D4": 2.94, "B2GP-PLYP-D3(BJ)": 2.88, "CCSD(T)": 2.88}, {"member": "e⁻ + GeF(OH)2 → GeF(OH) + OH⁻", "ωB97M-V": 0.18, "PBE0-D3(BJ)": 0.41, "r²SCAN-D4": 0.48, "B2GP-PLYP-D3(BJ)": 0.24, "CCSD(T)": 0.21}, {"member": "e⁻ + GeF(OH)3 → GeF(OH)2 + OH⁻", "ωB97M-V": 2.68, "PBE0-D3(BJ)": 2.68, "r²SCAN-D4": 2.6, "B2GP-PLYP-D3(BJ)": 2.71, "CCSD(T)": 2.81}], "agreement": {"margin": 0.05, "all methods": {"on_each_member's_sign": {"agree": 3, "disagree": 0}, "on_each_pair's_order": {"agree": 3, "disagree": 0}}, "PBE0-D3(BJ) against ωB97M-V": {"on_each_member's_sign": {"agree": 3, "disagree": 0}, "on_each_pair's_order": {"agree": 3, "disagree": 0}, "mean_difference": 0.0833, "mean_absolute_difference_as_percent_of_the_mean_size": 4.3, "mean_absolute_difference_in_changes_between_members_as_percent_of_their_mean_size": 8.5}, "r²SCAN-D4 against ωB97M-V": {"on_each_member's_sign": {"agree": 3, "disagree": 0}, "on_each_pair's_order": {"agree": 3, "disagree": 0}, "mean_difference": 0.0867, "mean_absolute_difference_as_percent_of_the_mean_size": 7.3, "mean_absolute_difference_in_changes_between_members_as_percent_of_their_mean_size": 14.0}, "B2GP-PLYP-D3(BJ) against ωB97M-V": {"on_each_member's_sign": {"agree": 3, "disagree": 0}, "on_each_pair's_order": {"agree": 3, "disagree": 0}, "mean_difference": 0.0233, "mean_absolute_difference_as_percent_of_the_mean_size": 1.9, "mean_absolute_difference_in_changes_between_members_as_percent_of_their_mean_size": 2.9}, "CCSD(T) against ωB97M-V": {"on_each_member's_sign": {"agree": 3, "disagree": 0}, "on_each_pair's_order": {"agree": 3, "disagree": 0}, "mean_difference": 0.0467, "mean_absolute_difference_as_percent_of_the_mean_size": 3.1, "mean_absolute_difference_in_changes_between_members_as_percent_of_their_mean_size": 5.5}}}, {"quantity": "the threshold at 0 K of dissociative ionisation, in eV", "methods_and_checks": ["A threshold is the least energy that an electron has to bring for the parts at rest, with no barrier or resonance calculated, and a negative one means that the step gives out energy. Single points in PySCF, in a triple-zeta basis with diffuse functions (quadruple zeta for CCSD(T)), on ωB97X-D3(BJ) structures, with a shared spin–orbit shift and, unless the value is vertical, zero-point energy. A member may never have been made. Each ion has the lowest form that any start reached. Other isomers weren't searched for, and may lie lower. The check that follows covers only the members that are marked as within it. On 16 measured thresholds of dissociative ionisation (of halomethanes, three hydrides and three carbonyls), ωB97M-V is off by a mean of 0.25 eV (2.1%), which passes the limit of 3% that was set beforehand, as do its trends."], "members": [{"member": "e⁻ + GeF(OH) → GeF⁺ + OH + 2 e⁻", "ωB97M-V": 12.03, "PBE0-D3(BJ)": 12.06, "r²SCAN-D4": 12.19, "B2GP-PLYP-D3(BJ)": 12.09, "CCSD(T)": 12.15}, {"member": "e⁻ + GeF(OH)2 → GeF(OH)⁺ + OH + 2 e⁻", "ωB97M-V": 12.47, "PBE0-D3(BJ)": 12.45, "r²SCAN-D4": 12.49, "B2GP-PLYP-D3(BJ)": 12.54, "CCSD(T)": 12.63}, {"member": "e⁻ + GeF(OH)3 → GeF(OH)2⁺ + OH + 2 e⁻", "ωB97M-V": 12.81, "PBE0-D3(BJ)": 12.71, "r²SCAN-D4": 12.74, "B2GP-PLYP-D3(BJ)": 12.82, "CCSD(T)": 12.93}], "agreement": {"margin": 0.05, "all methods": {"on_each_member's_sign": {"agree": 3, "disagree": 0}, "on_each_pair's_order": {"agree": 3, "disagree": 0}}, "PBE0-D3(BJ) against ωB97M-V": {"on_each_member's_sign": {"agree": 3, "disagree": 0}, "on_each_pair's_order": {"agree": 3, "disagree": 0}, "mean_difference": -0.03, "mean_absolute_difference_as_percent_of_the_mean_size": 0.4, "mean_absolute_difference_in_changes_between_members_as_percent_of_their_mean_size": 16.7}, "r²SCAN-D4 against ωB97M-V": {"on_each_member's_sign": {"agree": 3, "disagree": 0}, "on_each_pair's_order": {"agree": 3, "disagree": 0}, "mean_difference": 0.0367, "mean_absolute_difference_as_percent_of_the_mean_size": 0.7, "mean_absolute_difference_in_changes_between_members_as_percent_of_their_mean_size": 29.5}, "B2GP-PLYP-D3(BJ) against ωB97M-V": {"on_each_member's_sign": {"agree": 3, "disagree": 0}, "on_each_pair's_order": {"agree": 3, "disagree": 0}, "mean_difference": 0.0467, "mean_absolute_difference_as_percent_of_the_mean_size": 0.4, "mean_absolute_difference_in_changes_between_members_as_percent_of_their_mean_size": 7.7}, "CCSD(T) against ωB97M-V": {"on_each_member's_sign": {"agree": 3, "disagree": 0}, "on_each_pair's_order": {"agree": 3, "disagree": 0}, "mean_difference": 0.133, "mean_absolute_difference_as_percent_of_the_mean_size": 1.1, "mean_absolute_difference_in_changes_between_members_as_percent_of_their_mean_size": 5.1}}}, {"quantity": "the threshold at 0 K of dissociative attachment, with the electron on what remains, in eV", "methods_and_checks": ["A threshold is the least energy that an electron has to bring for the parts at rest, with no barrier or resonance calculated, and a negative one means that the step gives out energy. Single points in PySCF, in a triple-zeta basis with diffuse functions (quadruple zeta for CCSD(T)), on ωB97X-D3(BJ) structures, with a shared spin–orbit shift and, unless the value is vertical, zero-point energy. A member may never have been made. Each ion has the lowest form that any start reached. Other isomers weren't searched for, and may lie lower. Thresholds of attachment aren't checked against measurements."], "members": [{"member": "e⁻ + GeF(OH) → GeF⁻ + OH", "ωB97M-V": 3.7, "PBE0-D3(BJ)": 3.45, "r²SCAN-D4": 3.43, "B2GP-PLYP-D3(BJ)": 3.7, "CCSD(T)": 3.69}, {"member": "e⁻ + GeF(OH)2 → GeF(OH)⁻ + OH", "ωB97M-V": 1.53, "PBE0-D3(BJ)": 1.53, "r²SCAN-D4": 1.59, "B2GP-PLYP-D3(BJ)": 1.62, "CCSD(T)": 1.63}, {"member": "e⁻ + GeF(OH)3 → GeF(OH)2⁻ + OH", "ωB97M-V": 1.45, "PBE0-D3(BJ)": 1.51, "r²SCAN-D4": 1.5, "B2GP-PLYP-D3(BJ)": 1.6, "CCSD(T)": 1.69}], "agreement": {"margin": 0.05, "all methods": {"on_each_member's_sign": {"agree": 3, "disagree": 0}, "on_each_pair's_order": {"agree": 2, "disagree": 1}}, "PBE0-D3(BJ) against ωB97M-V": {"on_each_member's_sign": {"agree": 3, "disagree": 0}, "on_each_pair's_order": {"agree": 2, "disagree": 0, "too_close_to_tell": 1}, "mean_difference": -0.0633, "mean_absolute_difference_as_percent_of_the_mean_size": 4.6, "mean_absolute_difference_in_changes_between_members_as_percent_of_their_mean_size": 13.8}, "r²SCAN-D4 against ωB97M-V": {"on_each_member's_sign": {"agree": 3, "disagree": 0}, "on_each_pair's_order": {"agree": 3, "disagree": 0}, "mean_difference": -0.0533, "mean_absolute_difference_as_percent_of_the_mean_size": 5.7, "mean_absolute_difference_in_changes_between_members_as_percent_of_their_mean_size": 14.7}, "B2GP-PLYP-D3(BJ) against ωB97M-V": {"on_each_member's_sign": {"agree": 3, "disagree": 0}, "on_each_pair's_order": {"agree": 2, "disagree": 0, "too_close_to_tell": 1}, "mean_difference": 0.08, "mean_absolute_difference_as_percent_of_the_mean_size": 3.6, "mean_absolute_difference_in_changes_between_members_as_percent_of_their_mean_size": 6.7}, "CCSD(T) against ωB97M-V": {"on_each_member's_sign": {"agree": 3, "disagree": 0}, "on_each_pair's_order": {"agree": 2, "disagree": 1}, "mean_difference": 0.11, "mean_absolute_difference_as_percent_of_the_mean_size": 5.2, "mean_absolute_difference_in_changes_between_members_as_percent_of_their_mean_size": 11.1}}}]}